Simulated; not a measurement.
{"formula": "KAtBr2", "space_group": "R-3m", "property": "refractive index and optical absorption", "method": {"name": "r²SCAN+rVV10 by independent particles, moved to HSE06's gap, without excitons, local fields, phonons or spin–orbit coupling", "program": "dft", "known_error": "In our tests on 54 crystals with direct gaps over 1.2 eV, it missed the refractive index measured below the gap by 3% on average, while Abbe numbers were about a quarter too high, and absorption near the edge was often only half the measured."}, "notes": ["If p, d or f levels of At form a band edge, spin–orbit coupling mixes them, which can brighten a weak or forbidden transition, though not one that parity forbids, and can shrink the spread between polarisations.", "The onsets share the error of HSE06's gap. We have no test against measurement on compounds of Po or At, and in our tests on 56 of Tl, Pb or Bi, HSE06 without spin–orbit coupling missed the measured gap by 0.5 eV on average, and was usually too wide.", "Coordinates of k are in the reciprocal axes of the conventional cell.", "The remaining notes are on the crystal's structure and ground state.", "Nearly all the compounds of At from which the hull is built are copies of like elements' compounds, so a missing competing phase is likelier than usual.", "Spin–orbit coupling, left out unless a result names it, is strong in At. In our r²SCAN tests it raised four astatides' formation energies by 0.2 eV per At atom, lowered KAtF₄'s by as much, and narrowed the astatides' gaps by up to 0.9 eV.", "The gap of a halide in r²SCAN+rVV10 is typically 25 to 35% too narrow, by our tests.", "With spin–orbit coupling a gap in r²SCAN+rVV10 is usually too narrow, so it needn't be nearer the real one than the gap without."], "caution": "Some of these results are doubtful; see the notes after them.", "values": {"refractive_index_at_long_wavelengths": 1.79, "electronic_permittivity": 3.31, "refractive_index_at_589_nm": 1.87, "refractive_index_at_589_nm_by_polarisation": {"across c": 1.6, "along c": 2.39}, "birefringence_at_long_wavelengths": 0.641, "birefringence_at_589_nm": 0.784, "abbe_number": null, "onset_of_direct_absorption_at_1_per_μm_eV": 3.14, "onset_above_band_gap_eV": 0.69, "onset_of_direct_absorption_at_10_per_μm_eV": 4.3, "direct_absorption_at_589_nm_per_μm": 0, "efficiency_of_an_ideal_solar_cell_0.5_μm_thick_by_direct_absorption_percent": 3.8}, "structure": {"cell": {"a": 5.005, "c": 25.612}, "sites": [["K", "3a", 0, 0, 0], ["At", "3b", 0, 0, 0.5], ["Br", "6c", 0, 0, 0.3911]], "relaxed_in": "r²SCAN+rVV10", "starting_structure": "a guess, made by putting other elements into another crystal's structure, with its cell estimated from like compounds, by learned potentials and a fit to DFT's volumes"}, "ground_state": {"method": "r²SCAN+rVV10", "program": "dft", "energy_above_hull_meV_per_atom": 58, "magnetic_order": "none"}, "notes_on_the_results": {"notes": ["Every transition is moved up by 0.72 eV, which makes the least direct gap 2.59 eV, as in HSE06. The band gap in HSE06 is 2.45 eV, and without phonons nothing is absorbed between the two.", "The transition across r²SCAN+rVV10's least direct gap, at the zone-boundary point k = (0, 0, 1.5), is forbidden or nearly so: its Kane energy 2|p|²/m is under 0.01 eV. The first transition at that point whose mean Kane energy is 1 eV or more lies 1.61 eV higher.", "Direct absorption that is under 1 per μm, but can still matter in a thick piece, begins at the least direct gap of 2.59 eV.", "Some polarisation reaches 1 per μm at 3.03 eV, and at 3.24 eV all of them do, a spread of 0.21 eV. By axis, it is first reached at 3.24 eV across c and 3.03 eV along c.", "Up to 10 eV, the mean ε₂, smoothed by 0.1 eV, has peaks of 0.88 at 3.7 eV, 10 at 4.9 eV, 3.7 at 8.9 eV and 3.9 at 9.7 eV.", "The mean index rises by 0.0650 from 656 to 486 nm, for an Abbe number of 13.3, which doesn't count, since the crystal absorbs at or near those wavelengths.", "The mean indices, the absorption, its onsets and the efficiency are from n and k averaged over the three principal polarisations, whose permittivities are the eigenvalues of the complex tensor. The electronic permittivity is the mean of those eigenvalues in the static limit, and so needn't be the mean index squared.", "Sunlight (AM1.5G) offers 6.8 mA/cm² above the band gap of 2.45 eV, of which a film 500 nm thick on a mirror, with no reflection at its front, absorbs 1.9 by direct transitions. With only the radiative loss of a perfect absorber with that gap, a film's efficiency would be 3.8%.", "At photon energies where a polarisation has a negative ε₁ and an ε₂ under 0.05, it reflects light and hardly absorbs it, so its k counts as zero in the absorption, the onsets and the efficiency.", "Spin–orbit coupling, which is left out, narrows the least direct gap by 0.43 eV, and may move the onsets by as much. A solar cell's efficiency could be far from this one."]}, "run_times": {"this_property": ["HSE06 single point with band energies (4 atoms, 50 k-points, bands at 2 k-points): 23 s on 16 vCPUs (Intel Xeon).", "r²SCAN+rVV10 single point with independent-particle optics, 2 runs (4 atoms, 108 k-points): 17 s (1 k-point for the optics, 11 empty bands) and 88 s (31 empty bands, k·p interpolation between the k-points) on 4 vCPUs (Intel Xeon).", "Together these used 13 vCPU-minutes."]}}